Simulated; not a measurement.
{"step": "SiH2Cl2* → SiH2Cl* + Cl*", "covered_by": "PF3*, 3 in the cell, or 2.9 a nm²", "face": "δ-Ni₂Si(100)", "about": "Part of a network of reactions for the thermal atomic layer deposition of Ni2Si on itself. The slab was cut from the crystal at rev-vdW-DF2's lattice (a = 5.016, b = 3.715, c = 7.040 Å), and is 6.9 Å thick, with its lowest 44% of atoms held and Ni outermost. In rev-vdW-DF2 it had the lowest surface energy, by only 1 to 3%, of 57 endings of 9 low-index faces that aren't polar, each in its smallest cell, at chemical potentials midway between those of the film's equilibria with its two neighbouring solids. In rev-vdW-DF2's tests of this slab with Cl, CO and an adatom, a finer k-mesh than the energies' moved an energy of adsorption by up to 0.007 eV (0.5%), a wider cell (where the site was the same) by 0.009 eV (0.7%), and more held layers by 0.07 eV (5.0%), where the percentages are of those energies' mean size. The film is taken to be this form of the crystal, though it may grow in another, or be amorphous.", "method": "Plane-wave PAW DFT in our DFT code. rev-vdW-DF2 made the structures and vibrations, from starts that learned potentials proposed, and r²SCAN+rVV10, optB88-vdW and RPBE are single points on those structures. optB88-vdW is close kin to rev-vdW-DF2, so their agreement shows little. RPBE has no dispersion, so it binds large fragments too weakly, to the slab and to each other. A star marks what is adsorbed. Energies are electronic, with no zero-point energy unless they say so. PET-MAD ran with D3 dispersion. The slab is Ni48Si24, with its lowest 32 atoms held, in a cell of 1.05 nm² by 22.5 Å, with a dipole correction. Its k-mesh is 2×2 shifted for structures and 3×3 for energies, which are extrapolated from a Gaussian smearing of 0.2 eV. Each energy had a search for lower electronic states. rev-vdW-DF2's also tested for a magnet, and the other methods have spin only where it found one. In a bond or a structure the slab's atoms are marked (s) and the layer's (l), and z is from the slab's highest atom under the layer alone. Atoms count as bonded within 1.22 times the sum of their covalent radii plus 0.1 Å, and hollows of different stacking aren't told apart. Wavenumbers are with the slab held still, so by the reduced mass the stretch of a bond to one of its atoms is too low, by up to about half where that atom is much the lighter. The layer is held still too, so the stretch of a heavy atom's bond to one of its light atoms can be several times too low. The layer's copies are spectators, and whatever the equation names is added to them. Every structure has that same count, which stay whole on the slab but are arranged anew, and its energy is taken against the layer alone, as its own search arranged it, which needn't be the lowest way. What is added can squeeze the spectators into the rest of a small cell, which can cost more than on a wide face at this coverage. Only a metal atom that is added, bare or in a complex, may bond to spectators, and not if one of its ligands is their like. Any other bond to one counts as another species, and so as another step. Whether such a layer would form, or last at a process's temperature, isn't tested here. Each reactant and product is at its lowest found, in a cell of its own with the whole layer. But SiH2Cl2* was sought by landing the free molecule, so a lower form may lie behind a barrier. A path may pass through such a form, and the values still count from the given one.", "the_layer_alone_in_rev-vdW-DF2": {"copies_by_their_bonds": {"P to 1 Ni": 3}}, "search": "The learned potential PET-MAD began 18 scans and 40 guesses with the bonds half made, tried tops in 64 further arrangements of the spectators, and refined the lowest. DFT tried 3 of its lowest paths, and a lower one may exist. Moves between sites, of the spectators too, are taken to be faster than the step.", "known_errors": ["Against 15 barriers of small molecules on Ru, Rh, Ir and NiAl, derived from measurements (three are those of functionals that match molecular beams, one of them RPBE), the mean absolute error was 0.41 eV (46% of the mean size) in rev-vdW-DF2, 0.50 (55%) in r²SCAN+rVV10, 0.35 (39%) in optB88-vdW and 0.16 (18%) in RPBE. On average rev-vdW-DF2 put the 7 from the gas 0.56 eV (77%) too low, the 5 splittings on the surface 0.29 eV (31%) too low and the 3 recombinations 0.28 eV (22%) too high. In rev-vdW-DF2, 29 differences between them of over 0.2 eV (0.87 on average) were 58% off, and 86% had the right sign. So rev-vdW-DF2 missed our pass mark (0.2 eV and 25%, with differences under 50% off and 85% right in sign). RPBE met it. Trends between faces are barely tested. No measured case had a halogen, a precursor or a large ligand, or was on Mo or a silicide.", "That check is of clean faces. Among spectators only two values were checked, water's binding among O on Ru and CO's barrier to burning among O on Rh (with 0.44 of a layer, against the measured 0.5), and the mean absolute error was 0.18 eV (20% of the mean size) in rev-vdW-DF2, 0.33 (37%) in r²SCAN+rVV10, 0.18 (21%) in optB88-vdW and 0.27 (30%) in RPBE. These are too few for a pass.", "A lower arrangement may exist. A fragment that is no step's reactant has seldom had such a start.", "Of 161 random states and tops on covered faces, a search twice as long from another seed found one lower by over 0.1 eV for 29 (18%), by 1.12 eV at most, and only a higher one for 25. It found one for 1 of the 2 that had none.", "In 14 random cases with no spin in the narrower cells, VASP's r²SCAN+rVV10 gave the saddles' heights over their two ends within 0.008 eV of this program's on average (1.0% of their mean size), and 0.04 eV at worst."], "outcome": "The top is a saddle that was converged on DFT's forces, with a negative curvature along its mode. DFT relaxations from its two sides gave the structures before and after it. Those could stop at 0.05 eV/Å, so either may be a shelf and no true minimum.", "top_above_the_reactants_eV": {"covered": {"rev-vdW-DF2": 0.57, "r²SCAN+rVV10": 0.58, "optB88-vdW": 0.59, "RPBE": 0.69, "range": "0.12 eV, 20% of their mean size (0.02 eV without RPBE)"}, "clean": {"rev-vdW-DF2": 0.57, "r²SCAN+rVV10": 0.66, "optB88-vdW": 0.6, "RPBE": 0.69}}, "top_above_the_free_molecule_eV": {"covered": {"rev-vdW-DF2": -0.92, "r²SCAN+rVV10": -1.11, "optB88-vdW": -0.89, "RPBE": 0.33, "range": "1.44 eV, 177% of their mean size (0.22 eV without RPBE)", "signs": "differ, but only by RPBE's"}, "clean": {"rev-vdW-DF2": -1.28, "r²SCAN+rVV10": -1.49, "optB88-vdW": -1.13, "RPBE": -0.33}}, "top_above_the_products_eV": {"covered": {"rev-vdW-DF2": 1.12, "r²SCAN+rVV10": 1.25, "optB88-vdW": 1.05, "RPBE": 1.08, "range": "0.20 eV, 18% of their mean size (0.20 eV without RPBE)"}, "clean": {"rev-vdW-DF2": 1.12, "r²SCAN+rVV10": 1.32, "optB88-vdW": 1.05, "RPBE": 1.06}}, "reaction_energy_eV": {"covered": {"rev-vdW-DF2": -0.55, "r²SCAN+rVV10": -0.67, "optB88-vdW": -0.46, "RPBE": -0.39, "range": "0.28 eV, 54% of their mean size (0.21 eV without RPBE)", "signs": "agree"}, "clean": {"rev-vdW-DF2": -0.55, "r²SCAN+rVV10": -0.66, "optB88-vdW": -0.45, "RPBE": -0.37}}, "rise_of_the_top_from_the_clean_face_eV": {"rev-vdW-DF2": 0.36, "r²SCAN+rVV10": 0.38, "optB88-vdW": 0.24, "RPBE": 0.66, "range": "0.42 eV, 102% of their mean size (0.14 eV without RPBE)", "signs": "agree"}, "entrance": "PET-MAD pressed the molecule through the layer onto the slab and lifted it off in several ways, and DFT relaxed only the highest point of the lowest one or two, with the height of its centre held and springs that keep its bonds from stretching far, which can raise it. A point whose layer then moved by over 0.8 Å is passed over, so the easiest way in may be lower. It lay 4.8 Å from the slab, and at -0.19 eV against the free molecule in rev-vdW-DF2. So no clear barrier over the gas was seen, but the potential may hide one further in. The layer moved by up to 0.4 Å in that relaxation, so a point further in may lie higher.", "rates": {"about": "By transition-state theory, at kT/h over the highest in free energy of the top and the two sides, with no tunnelling, diffusion or count of equivalent paths. Where two fragments meet, a constant is per site, and is to be multiplied by both coverages. The adsorbate's atoms vibrate harmonically on a rigid slab, with imaginary modes and those under 50 cm⁻¹ raised to that, which understates the entropy of what is loosely bound. They leave out the layer's own vibrations and the entropy of its arrangements.", "°C": [200, 300, 400], "forward": {"rev-vdW-DF2_zero_point_change_to_the_top_eV": -0.03, "rev-vdW-DF2_prefactor_over_the_top_at_300_°C_per_s": "4.9e+12", "log10_rate_constant_per_s": {"rev-vdW-DF2": [6.9, 7.9, 8.7], "r²SCAN+rVV10": [6.8, 7.9, 8.6], "optB88-vdW": [6.7, 7.8, 8.5], "RPBE": [5.6, 6.9, 7.8], "range": [1.3, 1.0, 0.9], "range_without_RPBE": [0.2, 0.1, 0.2]}}, "backward": {"rev-vdW-DF2_zero_point_change_to_the_top_eV": -0.04, "rev-vdW-DF2_prefactor_over_the_top_at_300_°C_per_s": "5.5e+12", "log10_rate_constant_per_s": {"rev-vdW-DF2": [1.2, 3.3, 4.7], "r²SCAN+rVV10": [-0.2, 2.1, 3.7], "optB88-vdW": [2.0, 3.9, 5.3], "RPBE": [1.6, 3.6, 5.0], "range": [2.2, 1.8, 1.6], "range_without_RPBE": [2.2, 1.8, 1.6]}}, "from_the_gas": {"about": "Of an ideal gas that is trapped at every collision, and then either leaves or takes this step, on 15 sites a nm². It assumes a free way to where the path begins, which may be a ready hole in the layer, so the real chance may be orders of magnitude lower.", "collisions_per_site_and_s_at_10_Pa": [8000.0, 7300.0, 6700.0], "log10_chance_per_collision_if_the_way_in_is_free": {"rev-vdW-DF2": [0.0, 0.0, 0.0], "r²SCAN+rVV10": [0.0, 0.0, 0.0], "optB88-vdW": [0.0, 0.0, 0.0], "RPBE": [-7.9, -7.3, -6.8], "range": [7.9, 7.3, 6.8], "range_without_RPBE": [0.0, 0.0, 0.0]}}}, "in_rev-vdW-DF2": {"apart": {"SiH2Cl2*": "Si to 2 Ni; H to 1 Ni (×2); Cl to 1 Ni", "Cl*": "Cl to 2 Ni", "SiH2Cl*": "Si to 3 Ni and 1 Si; H to 1 Ni (×2)"}, "along_the_path": {"before": {"eV_against_the_top_on_the_structures_mesh": -0.61, "parting_Si2–Cl5_Å": 2.18, "bonded": "Si to 2 Ni; H to 1 Ni (×2); Cl to 1 Ni"}, "top": {"eV_against_the_top_on_the_structures_mesh": 0.0, "parting_Si2–Cl5_Å": 3.33, "bonded": "Si to 2 Ni and 1 Si; H to 1 Ni (×2); Cl to 2 Ni"}, "after": {"eV_against_the_top_on_the_structures_mesh": -0.03, "parting_Si2–Cl5_Å": 3.97, "bonded": "Si to 2 Ni and 1 Si; H to 1 Ni (×2); Cl to 2 Ni"}}, "at_the_top": {"bonds_to_the_slab_Å": {"Si2–Ni(s)": [2.15, 2.18], "Si2–Si(s)": [2.88], "H3–Ni(s)": [1.62], "H4–Ni(s)": [1.62], "Cl5–Ni(s)": [2.27, 2.32]}, "own_bonds_Å": {"Cl1–Si2": 2.03, "Si2–H3": 1.67, "Si2–H4": 1.67}, "bader_charge_e": -0.17, "bader_charges_e": {"Cl1": -0.69, "Si2": 1.86, "H3": -0.42, "H4": -0.42, "Cl5": -0.5}, "work_function_eV": {"the_layer_alone": 5.45, "with_it": 5.29}, "wavenumbers_cm-1": "61i 71 88 115 136 215 238 283 328 411 598 996 1013 1535 1576", "to_the_nearest_spectators_Å": ["H3–F(l) 2.89", "Cl5–F(l) 3.23", "Si2–F(l) 3.42"], "structure_Å": "Cl1 0.00 0.00 3.34; Si2 -0.75 0.18 1.45; H3 -2.21 -0.63 1.51; H4 -0.18 1.69 1.04; Cl5 -3.11 2.52 1.60; Si(s) 0.42 -1.27 -0.75; Ni(s) -0.05 1.03 -0.43; Ni(s) -1.87 -0.88 -0.05; Ni(s) -2.73 3.48 -0.48; Ni(s) -4.44 1.66 -0.03; F(l) -4.63 -2.09 2.15; F(l) -5.90 3.47 2.92; F(l) -0.80 -3.04 2.63"}}, "doubts": ["Some of these results are doubtful; see the notes after them."], "notes_on_the_results": {"doubts": ["On PET-MAD 8 of 56 starts of SiH2Cl2* broke up, so it may split where it reaches the slab, as most of those starts put it in a ready hole in the layer. Its state is only the lowest that stayed whole.", "On PET-MAD 42 of 112 starts of SiH2Cl2* on the clean face broke up, so it may split as it lands. Its state is only the lowest that stayed whole.", "In rev-vdW-DF2 the minimum just after the top is shallow, and lies about 1.09 eV above the products' own states. The way on from there wasn't followed, so the barrier may be too low."]}, "run_times": ["a search for a fragment's layers with the learned potential PET-MAD (120 atoms): 4,139 s on 16 vCPUs (AMD EPYC).", "anneals by molecular dynamics, and relaxations with a learned potential, and not DFT (84 atoms): 119 s on one shared H100.", "relaxations with a learned potential, and not DFT (84 atoms): 1 s on one shared H100.", "rev-vdW-DF2 relaxation of a slab in our DFT code, 5 runs (84 atoms): 105 to 197 s each on 16 vCPUs (AMD EPYC, Intel Xeon).", "rev-vdW-DF2 single point on a slab in our DFT code, with a search for lower electronic states, 3 runs (84 to 89 atoms): 38 to 395 s each on 16 vCPUs (AMD EPYC).", "a search for a fragment's poses with the learned potential PET-MAD (77 atoms): 898 s on 16 vCPUs (AMD EPYC).", "a search for a step's saddles with the learned potential PET-MAD, 2 runs (77 to 89 atoms): 865 to 1,181 s each on 16 vCPUs (AMD EPYC).", "a search for a fragment's poses among spectators with the learned potential PET-MAD (89 atoms): 1,194 s on 16 vCPUs (AMD EPYC).", "rev-vdW-DF2 search for a saddle and its ends in our DFT code, with the learned potential PET-MAD choosing the steps (89 atoms): 661 s on 16 vCPUs (AMD EPYC).", "r²SCAN+rVV10 single point on a slab in our DFT code, with a search for lower electronic states, 2 runs (84 to 89 atoms): 178 to 321 s each on 16 vCPUs (AMD EPYC, Intel Xeon).", "optB88-vdW single point on a slab in our DFT code, with a search for lower electronic states, 2 runs (84 to 89 atoms): 66 to 72 s each on 16 vCPUs (AMD EPYC, Intel Xeon).", "RPBE single point on a slab in our DFT code, with a search for lower electronic states, 2 runs (84 to 89 atoms): 46 to 109 s each on 16 vCPUs (AMD EPYC, Intel Xeon).", "rev-vdW-DF2 force constants of an adsorbate by finite differences in our DFT code (89 atoms): 445 s on 16 vCPUs (AMD EPYC)."]}